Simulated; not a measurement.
{"formula": "Cs3PaSe4", "space_group": "Cmmm", "property": "orbital make-up of the electronic states", "method": {"name": "r²SCAN+rVV10, with Löwdin's projections of the states", "program": "our DFT code", "known_error": "In our tests on 61 crystals, our DFT code and VASP agreed within 0.05 eV on a centre and 1 point on a share nine times in ten, but another choice of orbitals often changes a share by 10 to 60% of itself, and typically moves a centre by 0.1 eV, or by 0.3 for an early metal's d and 0.7 for a metal's p."}, "notes": ["Our DFT code projects the states on free atoms' orbitals, made orthogonal by Löwdin's method, and our own script averages over energy, so counts and shares are approximate.", "A shell's centre is the mean energy of the middle 80% of its filled states, over all its element's atoms, and its marks are the means around their 10% and 90% points. Its count includes its share of the bonds, so a formally empty shell has one too.", "Energies are from the valence-band top, and states are counted down to −12 eV, or −17 for Cs 5p, Pa 6d and Se 4p. A shell may have gaps between its marks, so its centre is a mean and needn't be a level. Weight in a distant band can pull a mark far out, and the centre too.", "In reality the 5f states of Pa are much changed by spin–orbit coupling and by correlation, which are left out, so their figures are only a rough guide.", "The shares of the highest filled and the lowest empty state are means over any states that are degenerate with them. Those within 0.3 eV can differ, since a flatter band nearby can outweigh that state.", "The rest of the states lies in shells that aren't named, such as most elements' outer s, or in no orbital, as between the atoms. Most metals' empty p shells aren't projected on, so their neighbours' counts and shares take in part of that weight.", "The empty d shell of Cs isn't projected on, so the other atoms' shares take in part of that weight.", "The d shell of Pa is wide enough to take in part of the neighbours' states, so its weight in the filled states can be too high.", "These states are calculated without spin–orbit coupling, which would split Cs 5p and Se 4p.", "The remaining notes are on the crystal's structure and ground state.", "Few compounds of Pa have been made, so a missing competing phase is likelier than usual.", "The gap in r²SCAN+rVV10 is typically 20 to 30% too narrow, by our tests.", "With spin–orbit coupling a gap in r²SCAN+rVV10 is usually too narrow, so it needn't be nearer the real one than the gap without."], "structure": {"cell": {"a": 10.019, "b": 13.974, "c": 4.422}, "sites": [["Cs", "2a", 0, 0, 0], ["Cs", "4f", 0.25, 0.25, 0.5], ["Pa", "2b", 0.5, 0, 0], ["Se", "4h", 0.3116, 0, 0.5], ["Se", "4i", 0, 0.3092, 0]], "relaxed_in": "r²SCAN+rVV10", "starting_structure": "a calculated one from the Alexandria database"}, "values": {"filled_shells": {"Cs 5p": {"electrons_per_atom": 6.0, "centre_eV": -8.29, "lower_mark_eV": -9.5, "upper_mark_eV": -7.6}, "Pa 6d": {"electrons_per_atom": 2.7, "centre_eV": null, "lower_mark_eV": null, "upper_mark_eV": -1.3}, "Pa 5f": {"electrons_per_atom": 1.7, "centre_eV": -0.97, "lower_mark_eV": -2.3, "upper_mark_eV": -0.5}, "Se 4p": {"electrons_per_atom": 4.7, "centre_eV": -1.43, "lower_mark_eV": -2.6, "upper_mark_eV": -0.5}}, "shares_within_0.3_eV_of_the_valence_band_top_percent": {"Se 4p": 92, "Pa 5f": 2, "Pa 6d": 1, "the rest": 4}, "shares_within_0.3_eV_of_the_conduction_band_bottom_percent": {"Pa 5f": 95, "Se 4p": 2, "Pa 6d": 2, "the rest": 2}, "shares_of_the_highest_filled_state_percent": {"Se 4p": 96, "the rest": 3}, "shares_of_the_lowest_empty_state_percent": {"Pa 5f": 97, "Se 4p": 1, "the rest": 2}}, "ground_state": {"method": "r²SCAN+rVV10", "program": "our DFT code", "energy_above_hull_meV_per_atom": 0, "magnetic_order": "none"}, "notes_on_the_results": {"notes": ["Part of Pa 6d lies far down, among the s bands, which pull its lower mark down to −11.8 eV, and can pull its centre too, which comes out at −3.42 eV, so neither is given as a value.", "The highest energy at which Cs 5p holds most of the states is −7.36 eV, and the next band begins 4.25 eV above that."]}, "run_times": {"this_property": ["Our DFT code, r²SCAN+rVV10 single point with density of states (8 atoms, 54 k-points, 637-point k-mesh for the density of states): 57 s on 16 vCPUs (Intel Xeon)."]}}